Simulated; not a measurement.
{"reaction": "BMe2(SiH3) → BMe2 + SiH3", "what": "Loss of SiH3 from dimethyl(silyl)borane as a radical, in the gas", "ligands": {"Me": "methyl", "SiH3": "silyl"}, "about": "Each species is calculated as one uncharged molecule in vacuum, in its lowest form found, whatever its form in a real solid, liquid or vapour. Molecules are chosen to fill series, and some have never been made.", "series": ["Loss of SiH3 from MMe2(SiH3) as a radical, in the gas", "Loss of X from BMe2X as a radical, in the gas", "Loss of SiH3 from B(SiH3)Z2 as a radical, in the gas"], "method": {"program": "The DFT code, in Gaussian basis sets, with all electrons and scalar relativity (X2C).", "structures": "Shapes, conformers and spins were searched with the learned potential OrbMol-v2. The lowest few of each spin were then relaxed in PBE0-D3(BJ), which also gave the harmonic vibrations. That used x2c-TZVPPall on C and H, and the energies' basis on other atoms.", "energies": "Single points on those structures, each with a search for lower electronic states, in x2c-TZVPPall (quadruple zeta from K on) with added diffuse functions, and with no counterpoise correction. Open shells are unrestricted, and so is a singlet where that lowers it. Each species has the spin that is lowest in ωB97M-V, which is the main method. ωB97M(2) is a double hybrid.", "CCSD(T)": "On restricted Hartree–Fock orbitals, in x2c-TZVPPall, plus MP2's change on going to x2c-QZVPPall with added diffuse functions. Hf to Hg instead have cc-pwCVTZ-PP and cc-pwCVQZ-PP, with core potentials. The valence is correlated, with any shells just under it, and the rest is frozen. It isn't extrapolated to a complete basis.", "thermal_terms": "An ideal gas at 1 bar, of rigid rotors with PBE0-D3(BJ)'s unscaled harmonic vibrations. The entropy of modes under about 100 cm⁻¹ is damped by Grimme's formula. Only one conformer counts, so entropies and free energies of floppy molecules are rough. All the methods share these terms, and the spin–orbit shift.", "charges_and_bond_orders": "Intrinsic charges and spin populations come from the DFT code's own form of intrinsic atomic orbitals, and bond orders are Wiberg–Mayer indices in similar orbitals.", "spin_orbit_coupling": "Only degenerate radicals' first-order lowering is counted, from their PBE0 orbitals, or for a free atom from the DFT code's built-in PBE atom."}, "check_against_measurements": "This reaction counts as unchecked, as the check had too few cases like it. On 36 measured main-group bond enthalpies (nearly all to H, halogens or alkyls, and none of them to Ga or In), ωB97M-V is off by a mean of 10 kJ/mol (3.1%), and passes the marks that were set beforehand.", "check_of_the_search": "Of 139 random reactions that were searched again, with 2.5 times the effort and other random starts, 0 of 263 species and 2 of 32 saddles came out over 4 kJ/mol lower. The largest fall in a barrier was 41 kJ/mol (13%). The reaction enthalpies moved by a mean of 0.1 kJ/mol (0.04%). That leaves out 1 whose repeat hadn't ended.", "products_less_reactants": {"enthalpy_at_298_K_kJ_per_mol": {"ωB97M-V": 357.6, "PBE0-D3(BJ)": 339.4, "r²SCAN-D4": 323.1, "ωB97M(2)": 353.6, "CCSD(T)": 349.8}, "agreement": "The 5 values agree on its sign. They span 35 kJ/mol, or 10% of ωB97M-V's.", "its_parts_kJ_per_mol": {"ωB97M-V electronic energy": 369.2, "spin–orbit shift": 0.0, "PBE0-D3(BJ) zero-point energy": -15.1, "heating to 298 K": 3.5}, "PBE0-D3(BJ)_entropy_at_298_K_J_per_mol_K": 164, "ωB97M-V_Gibbs_energy_at_1_bar_kJ_per_mol": {"298 K": 309, "500 K": 274, "700 K": 241}, "D3(BJ)_dispersion's_part_of_PBE0's_value_kJ_per_mol": 7.5}, "the_broken_bond_in_PBE0-D3(BJ)": {"ligand": "SiH3", "distances_Å": {"B–Si": 2.031}, "bond_order": 0.98, "relaxed_force_constant_N_per_m": 195, "ligand's_intrinsic_charge_e": 0.06, "ligand's_Bader_charge_e": 0.48, "electronic_energy_to_part_the_unrelaxed_fragments_kJ_per_mol": 359, "their_relaxation_afterwards_kJ_per_mol": {"the rest": -5, "the ligand": -3}}, "ceilings_on_the_rate": {"method": "A rough ceiling, as no path was searched: the equilibrium constant, times the rate at which the two products would rejoin if every collision of hard spheres 5 Å across did so, and at most kT/h. A barrier to rejoining, a change of spin or the need to line up makes the real rate lower, perhaps by powers of ten. It's the forward rate alone, in the high-pressure limit, so a small molecule at a reactor's pressure can be far slower, and a surface far faster. The rates aren't checked against measurements, and an error of 10 kJ/mol changes one 8-fold at 300 °C. The methods share their entropies, whose error can be tenfold too, and isn't in the spread.", "200 °C": {"log10_of_the_rate_per_s": {"ωB97M-V": -20.8, "PBE0-D3(BJ)": -18.8, "r²SCAN-D4": -17.0, "ωB97M(2)": -20.4, "CCSD(T)": -20.0}, "spread_across_methods_in_powers_of_ten": 3.8, "in_ωB97M-V": {"set_by": "the products' parting", "ΔH_kJ_per_mol": 357, "log10_of_the_prefactor_of_exp(−ΔH/RT)_per_s": 18.5}}, "300 °C": {"log10_of_the_rate_per_s": {"ωB97M-V": -14.0, "PBE0-D3(BJ)": -12.3, "r²SCAN-D4": -10.8, "ωB97M(2)": -13.6, "CCSD(T)": -13.3}, "spread_across_methods_in_powers_of_ten": 3.1, "in_ωB97M-V": {"set_by": "the products' parting", "ΔH_kJ_per_mol": 356, "log10_of_the_prefactor_of_exp(−ΔH/RT)_per_s": 18.4}}, "400 °C": {"log10_of_the_rate_per_s": {"ωB97M-V": -9.2, "PBE0-D3(BJ)": -7.8, "r²SCAN-D4": -6.5, "ωB97M(2)": -8.9, "CCSD(T)": -8.6}, "spread_across_methods_in_powers_of_ten": 2.7, "in_ωB97M-V": {"set_by": "the products' parting", "ΔH_kJ_per_mol": 355, "log10_of_the_prefactor_of_exp(−ΔH/RT)_per_s": 18.3}}}, "species": [{"species": "BMe2(SiH3)", "name": "dimethyl(silyl)borane", "formula": "C2H9BSi", "spin": "singlet", "starts_relaxed": {"by the learned potential": 16, "by DFT, until clearly higher": 1}, "in_PBE0-D3(BJ)": {"bonds_to_the_centre": [{"ligand": "Me", "count": 2, "distances_Å": {"B–C": 1.56}, "bond_order": 1.07, "relaxed_force_constant_N_per_m": 369, "ligand's_intrinsic_charge_e": -0.1}, {"ligand": "SiH3", "count": 1, "distances_Å": {"B–Si": 2.031}, "bond_order": 0.98, "relaxed_force_constant_N_per_m": 195, "ligand's_intrinsic_charge_e": 0.06}], "angles_degrees": {"C–B–C": [121], "C–B–Si": [119, 121]}, "centre's_charge_e": {"intrinsic": 0.15, "Bader": 0.83}, "dipole_moment_D": 1.36, "highest_filled_level_eV": -7.6, "orbital_gap_eV": 6.27, "zero_point_energy_kJ_per_mol": 263.8, "entropy_at_298_K_J_per_mol_K": 344, "strongest_harmonic_infrared_bands_[cm⁻¹,km/mol]": [[885, 194], [1107, 46], [1318, 96], [2174, 78], [2193, 212]], "atoms_Å": "B 0.000 0.000 0.000; C -1.514 -0.374 -0.011; H -1.605 -1.203 0.710; H -1.886 -0.771 -0.957; H -2.177 0.417 0.348; C 0.518 1.189 0.867; H -0.129 1.442 1.710; H 0.489 2.056 0.187; H 1.554 1.114 1.204; Si 1.342 -1.080 -1.076; H 1.989 -2.071 -0.163; H 0.749 -1.847 -2.208; H 2.436 -0.228 -1.624"}}, {"species": "BMe2", "name": "dimethylboron", "formula": "C2H6B", "spin": "doublet", "⟨S²⟩_in_ωB97M-V": 0.751, "starts_relaxed": {"by the learned potential": 16, "by DFT, until clearly higher": 1}, "in_PBE0-D3(BJ)": {"bonds_to_the_centre": [{"ligand": "Me", "count": 2, "distances_Å": {"B–C": 1.544}, "bond_order": 1.09, "relaxed_force_constant_N_per_m": 382, "ligand's_intrinsic_charge_e": -0.12}], "angles_degrees": {"C–B–C": [129]}, "centre's_charge_e": {"intrinsic": 0.25, "Bader": 1.37}, "centre's_intrinsic_spin_population": 0.91, "dipole_moment_D": 1.06, "highest_filled_level_eV": -4.94, "orbital_gap_eV": 4.09, "zero_point_energy_kJ_per_mol": 193.3, "entropy_at_298_K_J_per_mol_K": 291, "strongest_harmonic_infrared_bands_[cm⁻¹,km/mol]": [[1009, 20], [1174, 29], [1328, 125], [1450, 16], [3056, 39]], "atoms_Å": "B 0.000 0.000 0.000; C -0.591 -1.391 -0.316; H -1.678 -1.278 -0.183; H -0.285 -2.186 0.365; H -0.435 -1.714 -1.353; C 0.295 1.178 -0.953; H -0.325 1.179 -1.859; H 1.333 1.023 -1.287; H 0.269 2.165 -0.491"}}, {"species": "SiH3", "name": "silyl radical", "formula": "H3Si", "smiles": "[SiH3]", "spin": "doublet", "⟨S²⟩_in_ωB97M-V": 0.751}], "run_times": ["search over shapes, conformers and spins, with the learned potential OrbMol-v2, 3 runs (4 to 13 atoms): 11 to 27 s each on 4 vCPUs (AMD EPYC).", "PBE0-D3(BJ) relaxations and vibrations, in the DFT code, 3 runs (4 to 13 atoms): 9 to 73 s each on 4 vCPUs (AMD EPYC).", "single points in four functionals, with PBE0's charges and bond orders, in the DFT code, 3 runs (4 to 13 atoms): 11 to 56 s each on 4 vCPUs (AMD EPYC).", "CCSD(T) in a triple-zeta basis, and MP2 in a quadruple-zeta one, in the DFT code (13 atoms): 25 s on 16 vCPUs (AMD EPYC).", "CCSD(T) in a triple-zeta basis, and MP2 in a quadruple-zeta one, in the DFT code (9 atoms): 32 s on 8 vCPUs (AMD EPYC).", "CCSD(T) in a triple-zeta basis, and MP2 in a quadruple-zeta one, in the DFT code (4 atoms): 4 s on 4 vCPUs (AMD EPYC).", "PBE0-D3(BJ) single points of the two unrelaxed fragments, in the DFT code (9 atoms): 8 s on 4 vCPUs (AMD EPYC)."]}